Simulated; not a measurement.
{"formula": "Zn3MnS4", "space_group": "P3m1", "property": "magnetic ordering temperature, exchange couplings and magnons", "method": {"name": "r²SCAN linear response, with a classical Monte Carlo", "program": "The DFT code and UppASD 6.0.2", "known_error": "On insulators it came within a fifth of the measured ordering temperature for 10 of 16 in our first test, but within a quarter for only 3 of 11 in a second, where it gave 0.5 to 5 times the measured one."}, "notes": ["These values belong to the calculated collinear order, which may well not be the real one, and another order would have others.", "The spins are turned slightly, with all the electrons free to relax, and the energy is mapped on E = −Σ J e·e over pairs of unit vectors, so a positive J favours parallel spins.", "The response is on a k-mesh of 36 points, with 332 empty bands and a smearing of 0.05 eV.", "The model leaves out anisotropy, which can hold a collinear order against a small gain.", "The Curie–Weiss temperature is much rougher than an ordering temperature, and can have the wrong sign where couplings compete.", "A coupling's neighbours are the number of such pairs that an atom of its first site has, on average.", "With the same couplings, quantum spins S would have mean-field and Curie–Weiss temperatures (S + 1)/S times as large as these classical ones.", "For Cr, Mn, Fe and Ni, r²SCAN's couplings are about 1.1 to 1.7 times too strong (judging by Alaei et al., arXiv:2504.15764). Classical spins order too low, which partly hides that in the temperature.", "The remaining notes are on the crystal's structure and ground state.", "r²SCAN can choose the wrong magnetic order, or give one to a crystal that really has none."], "caution": "Some of these results are doubtful; see the notes after them.", "structure": {"cell": {"a": 3.825, "c": 12.655}, "sites": [["Zn", "1a", 0, 0, 0], ["Zn", "1a", 0, 0, 0.4919], ["Zn", "1b", "1/3", "2/3", 0.2459], ["Mn", "1b", "1/3", "2/3", 0.745], ["S", "1a", 0, 0, 0.307], ["S", "1a", 0, 0, 0.8152], ["S", "1b", "1/3", "2/3", 0.0609], ["S", "1b", "1/3", "2/3", 0.5542]], "relaxed_in": "r²SCAN", "starting_structure": "a calculated one from the Materials Project"}, "values": {"neel_temperature_K": null, "mean_field_temperature_K": null, "curie_weiss_temperature_K": -691, "model_keeps_the_order": false, "magnon_bandwidth_meV": null, "mean_spins_with_what_they_induce_μB": {"Mn": 4.84}, "chief_couplings": [{"pair": "Mn–Mn", "distance_Å": 3.83, "neighbours": 6, "spins": "67% opposed", "J_meV": -30.3}, {"pair": "Mn–Mn", "distance_Å": 6.63, "neighbours": 6, "spins": "33% opposed", "J_meV": {"from": 0.3, "to": 0.7}}, {"pair": "Mn–Mn", "distance_Å": 7.65, "neighbours": 2, "spins": "opposed", "J_meV": 0.12}, {"pair": "Mn–Mn", "distance_Å": 7.65, "neighbours": 2, "spins": "opposed", "J_meV": -0.05}, {"pair": "Mn–Mn", "distance_Å": 7.65, "neighbours": 2, "spins": "parallel", "J_meV": 0.02}]}, "ground_state": {"method": "r²SCAN", "program": "dft", "energy_above_hull_meV_per_atom": 10, "magnetic_order": "antiferromagnetic"}, "notes_on_the_results": {"notes": ["In this calculation it is an insulator.", "All of one atom's couplings add up to: Mn +68.6 meV. In such a sum each counts as positive where it favours this order. The model fades them out between 7 and 14 Å, and each sum is of the faded ones, though the chief couplings are given whole. Pairs that the crystal's symmetry relates have different couplings in this order, which no Heisenberg model on a rigid lattice would give. One cause may be that the order strains the cell, so that the pairs' lengths differ from those listed by up to 0.05 Å. The couplings are therefore averaged, and then add up to: Mn +61.4 meV. In the model, parallel spins lie 120 meV per spin above this order, with the structure held.", "Cooled in UppASD, the model ends in a spiral or canted state, 16 meV per spin below this order. That gain is 34.3% of the cooled state's energy. In that state the Mn–Mn pairs at 3.83 Å that are parallel in this order have a mean cosine of −0.50, and the Mn–Mn pairs at 3.83 Å that are opposed in this order have a mean cosine of −0.50. That is for the averaged couplings. With those that were calculated, a small turn lowers this order's energy markedly, so a canted state or another order may lie lower.", "In a classical Monte Carlo (UppASD) the cooled state orders at 115 K, against 361 K in mean field. Since that state isn't the collinear order that was calculated, neither of its temperatures is given as a value. Couplings from small turns may not hold so far from the calculated order, so they suggest only that turning some spins would lower it. In one direction its order has next to no stiffness, since its layers or chains are hardly coupled or since couplings cancel, and a lone layer or chain of such spins never quite orders. So the Monte Carlo's figure is only an estimate: the temperature at which the order spreads across the finite sample that was simulated, or across one of its layers. Whether and where the real crystal orders would depend on its anisotropy and on quantum fluctuations, which are left out.", "The remaining notes are on the crystal's structure and ground state.", "A non-collinear magnetic order, of which none was calculated, is likely to be lower.", "In its magnetic order, a distortion shifts atoms by up to 0.03 Å, which is averaged out in the structure that is given.", "Without a U, the gap in r²SCAN of a compound with moments on an open d shell can be several times too narrow."]}, "run_times": {"this_property": ["r²SCAN single point (32 atoms, 25 k-points, spin-polarised, light settings): 15 s on 16 vCPUs (AMD EPYC).", "r²SCAN single point with exchange couplings (32 atoms, 36 k-points, spin-polarised): 6.0 min on 32 vCPUs (AMD EPYC).", "UppASD, classical Heisenberg Monte Carlo temperature scan with the model's ground state (4 spins and 136 couplings per cell, supercells of some thousands of spins): 96 s on 16 vCPUs (AMD EPYC).", "Together these used 3.7 vCPU-hours."]}}